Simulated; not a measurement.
{"formula": "LaZnIn5", "space_group": "P4/mmm", "property": "electric field gradients and quadrupole couplings", "method": {"name": "r²SCAN", "program": "dft", "known_error": "In our tests on 74 crystals, 83 quadrupole couplings of various elements lay typically 10% from the measured ones, and within 25% four times in five, though small ones can be far off."}, "notes": ["The gradients are for atoms at rest. Vzz is the tensor's principal value of largest size. A coupling is the size of eQVzz/h, for the isotope's tabulated quadrupole moment Q (Stone, IAEA, INDC(NDS)-0833, 2021). A site's number counts its element's sites in the structure's order.", "Spin–orbit coupling is left out, which can move the gradients at and beside In. In our tests it moved some heavy elements' by next to nothing, and Bi's in Bi₂Se₃ by over half."], "caution": "Some of these results are doubtful; see the notes after them.", "values": {"sites": {"La": {"Vzz_1e21_V_per_m2": 0.97, "asymmetry": 0.0, "isotope": "139La", "quadrupole_coupling_size_MHz": 4.85, "highest_NQR_line_MHz": 1.04}, "Zn": {"Vzz_1e21_V_per_m2": -0.45, "asymmetry": 0.0, "isotope": "67Zn", "quadrupole_coupling_size_MHz": 1.31, "highest_NQR_line_MHz": 0.394}, "In1": {"Vzz_1e21_V_per_m2": 9.79, "asymmetry": 0.0, "Vzz_axis": "along c", "isotope": "115In", "quadrupole_coupling_size_MHz": 183, "highest_NQR_line_MHz": 30.5}, "In2": {"Vzz_1e21_V_per_m2": 12.7, "asymmetry": 0.25, "Vzz_axis": "at right angles to c", "isotope": "115In", "quadrupole_coupling_size_MHz": 237, "highest_NQR_line_MHz": 39.4}}}, "structure": {"cell": {"a": 4.865, "c": 7.593}, "sites": [["La", "1a", 0, 0, 0], ["Zn", "1b", 0, 0, 0.5], ["In", "1c", 0.5, 0.5, 0], ["In", "4i", 0, 0.5, 0.3011]], "relaxed_in": "r²SCAN", "starting_structure": "a calculated one from the Alexandria database"}, "ground_state": {"method": "r²SCAN", "program": "dft", "energy_above_hull_meV_per_atom": 37, "magnetic_order": "none"}, "notes_on_the_results": {"notes": ["By Löwdin's projections, In1's p orbital along the axis of Vzz holds 0.56 electrons, and the two across it 0.68 each on average; In2's p orbital along the axis of Vzz holds 0.54 electrons, and the two across it 0.76 each on average. These counts move charge from anions to cations, so they compare only between sites with like neighbours, and to about 0.03 electron. In our tests such counts followed large changes of a gradient, but not always those of about 10%.", "At La and Zn, a coarser mesh of k-points may change the gradient by up to a quarter, or by 0.04 × 10²¹ V/m² where it is small."]}, "run_times": {"this_property": ["r²SCAN single point with electric field gradients (7 atoms, 2,268 k-points): 11 s on 16 vCPUs (AMD EPYC).", "r²SCAN single point with electric field gradients (7 atoms, 1,210 k-points): 25 s on 4 vCPUs (AMD EPYC).", "r²SCAN single point (7 atoms, 490 k-points): 21 s on 4 vCPUs (AMD EPYC).", "Together these used 6.0 vCPU-minutes."]}}